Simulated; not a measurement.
{"formula": "HfVSi", "space_group": "P4/nmm", "property": "orbital make-up of the electronic states", "method": {"name": "r²SCAN, with Löwdin's projections of the states", "program": "our DFT code", "known_error": "In our tests on 61 crystals, our DFT code and VASP agreed within 0.05 eV on a centre and 1 point on a share nine times in ten, but another choice of orbitals often changes a share by 10 to 60% of itself, and typically moves a centre by 0.1 eV, or by 0.3 for an early metal's d and 0.7 for a metal's p."}, "notes": ["Our DFT code projects the states on free atoms' orbitals, made orthogonal by Löwdin's method, and our own script averages over energy, so counts and shares are approximate.", "A shell's centre is the mean energy of the middle 80% of its filled states, over all its element's atoms, and its marks are the means around their 10% and 90% points. Its count includes its share of the bonds, so a formally empty shell has one too.", "Energies are from the Fermi level, and states are counted down to −17 eV. A shell may have gaps between its marks, so its centre is a mean and needn't be a level. Weight in a distant band can pull a mark far out, and the centre too.", "Densities of states are of both spins, and are converged to about 5%, except beside narrow peaks and in dips. Those at the Fermi level are averaged over about 0.1 eV, so beside a steep edge they take in its tail.", "The rest of the states lies in shells that aren't named, such as most elements' outer s, or in no orbital, as between the atoms. Most metals' empty p shells aren't projected on, so their neighbours' counts and shares take in part of that weight.", "These states are calculated without spin–orbit coupling, which would split Hf 5d."], "caution": "The crystal's structure or ground state is in some doubt; see the notes after the results.", "structure": {"origin_choice": 2, "cell": {"a": 3.645, "c": 7.152}, "sites": [["Hf", "2c", 0.25, 0.25, 0.3608], ["V", "2a", 0.75, 0.25, 0], ["Si", "2c", 0.25, 0.25, 0.7529]], "relaxed_in": "r²SCAN", "starting_structure": "a calculated one from the Materials Project"}, "values": {"filled_shells": {"Hf 5d": {"electrons_per_atom": 3.2, "centre_eV": -2.16, "lower_mark_eV": -6.3, "upper_mark_eV": -0.6}, "V 3d": {"electrons_per_atom": 4.0, "centre_eV": -1.64, "lower_mark_eV": -4.0, "upper_mark_eV": -0.5}, "Si 3p": {"electrons_per_atom": 3.1, "centre_eV": -3.19, "lower_mark_eV": -5.1, "upper_mark_eV": -1.4}}, "states_at_the_fermi_level_per_eV_per_atom": 0.39, "mean_states_per_eV_per_atom_in_ranges_from_the_fermi_level": {"−1.5 to 0 eV": 0.95, "−0.3 to 0 eV": 0.43, "0 to 0.3 eV": 0.39, "0 to 1.5 eV": 0.57}, "shares_at_the_fermi_level_percent": {"V 3d": 59, "Hf 5d": 32, "Si 3p": 5, "the rest": 5}, "states_at_the_fermi_level_per_eV_per_atom_of_its_element": {"Hf 5d": 0.37, "V 3d": 0.69, "Si 3p": 0.054}}, "ground_state": {"method": "r²SCAN", "program": "our DFT code", "energy_above_hull_meV_per_atom": 0, "magnetic_order": "none"}, "notes_on_the_results": {"notes": ["Within 1.5 eV of the Fermi level the density of states, per eV and atom and averaged over about 0.1 eV, is highest (2.00) at the lower end of that range. Within 1.5 eV of the Fermi level it is lowest (0.34) at +0.45 eV.", "The remaining notes are on the crystal's structure and ground state.", "Learned potentials relaxed some other structures of this formula and put them higher, and DFT didn't calculate them, so one may still be lower."]}, "run_times": {"this_property": ["Our DFT code, r²SCAN single point with density of states (6 atoms, 500 k-points, 2,916-point k-mesh for the density of states): 21 s on 4 vCPUs (AMD EPYC)."]}}